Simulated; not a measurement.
{"material": "amorphous Nb₇₀Si₂₂Ta₈ oxide", "nominal_atomic_percent": {"Nb": 20.65, "O": 70.5, "Si": 6.49, "Ta": 2.36}, "how_its_cells_were_made": "The learned potential PET-MAD-S 1.6 cooled 6 melts of about 100 atoms (starting temperature 3400 to 4000 K) at 75 to 89 K/ps, with its pressure corrected to DFT's, to 45% of their starting temperature, and then to 300 K in a few ps. VASP, in r²SCAN+rVV10 without spin, then relaxed each glass's atoms and volume at 0 K. Springs kept the hot anions from pairing. So fast a quench leaves more disorder than a real glass has, and the composition may really crystallise or unmix.", "cell": "Number 2 of 6. One cell's values scatter about the glass's.", "atoms_in_the_cell": {"Nb": 21, "O": 72, "Si": 6, "Ta": 3}, "structure": {"method": "A learned potential's quench, last relaxed in r²SCAN+rVV10 by our DFT code.", "cubic_cell_side_angstrom": 11.572, "positions_angstrom": {"Nb": [[10.65, 9.76, 0.39], [0.71, 0.59, 2.93], [10.23, 0.89, 9.54], [1.93, 0.01, 9.05], [6.14, 6.51, 5.61], [8.28, 6.12, 1.06], [3.63, 3.75, 0.12], [1.72, 6.14, 8.34], [4.7, 4.89, 8.56], [5.21, 10.4, 9.56], [2.94, 4.34, 5.67], [4.73, 1.51, 7.12], [0.12, 9.42, 7.33], [9.29, 4.3, 9.93], [7.34, 9.6, 0.73], [8.42, 4.94, 4.28], [11.53, 4.14, 3.46], [10.68, 3.78, 6.84], [0.41, 5.42, 0.15], [1.31, 7.34, 4.9], [3.53, 0.22, 0.87]], "O": [[9.98, 8.64, 10.55], [10.9, 4.05, 10.66], [0.57, 5.93, 3.77], [6.36, 5.76, 1.53], [3.96, 9.69, 3.74], [1.68, 6.57, 0.9], [4.02, 4.41, 1.85], [4.78, 4.5, 10.45], [0.32, 1.49, 9.16], [8.74, 0.68, 5.38], [0.21, 10.51, 8.93], [4.03, 1.99, 0.1], [8.45, 6.36, 2.94], [3.44, 6.36, 9.03], [1.83, 10.42, 6.96], [6.92, 1.4, 3.59], [10.27, 8.38, 8.02], [2.08, 1.18, 1.87], [6.22, 7.92, 6.86], [3.87, 7.28, 2.06], [4.82, 11.09, 11.25], [9.67, 4.18, 2.98], [3.01, 1.22, 8.1], [9.22, 3.93, 7.92], [6.26, 6.04, 8.7], [1.32, 3.7, 5.0], [8.13, 4.63, 11.37], [2.98, 9.99, 1.23], [7.96, 6.09, 5.8], [7.07, 10.1, 10.6], [2.19, 0.24, 10.84], [0.56, 4.15, 1.74], [7.91, 8.13, 8.89], [4.2, 11.44, 6.01], [5.17, 3.08, 8.18], [9.32, 0.32, 7.98], [1.63, 11.27, 4.32], [10.79, 10.75, 6.2], [9.51, 6.18, 9.46], [11.4, 2.1, 3.51], [10.8, 1.9, 6.49], [10.3, 6.11, 0.74], [8.04, 3.22, 5.01], [5.66, 7.66, 4.04], [1.45, 8.43, 3.22], [3.37, 10.29, 9.15], [1.29, 7.89, 7.93], [9.16, 9.41, 1.45], [6.41, 10.39, 3.83], [1.86, 6.03, 6.21], [0.71, 8.9, 0.52], [0.77, 6.19, 9.99], [5.38, 8.52, 9.25], [3.69, 5.4, 4.26], [5.61, 0.18, 8.41], [11.3, 11.01, 1.93], [2.94, 4.41, 7.68], [6.38, 1.56, 6.18], [0.35, 4.64, 7.82], [6.38, 5.17, 4.06], [10.22, 11.38, 11.07], [3.87, 2.71, 5.81], [2.79, 8.39, 5.55], [4.98, 5.4, 6.52], [1.96, 4.08, 11.13], [7.25, 11.34, 1.53], [4.82, 0.39, 2.3], [9.12, 2.3, 9.97], [11.53, 8.26, 5.61], [7.76, 7.63, 0.24], [10.26, 4.77, 5.3], [5.85, 9.0, 1.78]], "Si": [[6.47, 7.63, 8.47], [6.34, 0.12, 2.83], [9.92, 0.5, 6.47], [5.43, 9.16, 3.37], [7.51, 1.69, 5.06], [9.44, 7.79, 9.27]], "Ta": [[2.93, 10.31, 5.32], [4.91, 5.83, 2.71], [2.24, 8.27, 1.6]]}}, "density": {"method": "The volume that VASP's r²SCAN+rVV10 gave after the learned potential's quench.", "known_error": "It was 4% from the measured density (root mean square) in 45 oxide glasses and dense films.", "g_per_cm3": 4.09}, "thermal_conductivity": {"method": "Calculated by the harmonic theory of Allen and Feldman, in r²SCAN+rVV10 without spin, by our plane-wave PAW DFT code. That relaxed the cell's atoms again at its volume, to 0.003 eV/Å, and found its force constants by perturbation theory, at 500 eV and Γ. They were interpolated to 4×4×4 wavevectors, with the long-ranged forces of the Born charges. A mode's diffusivity sums its couplings to the others by the heat flux, and we gave that sum's delta function a Gaussian's standard deviation of 1.1 meV, which is four spacings of the lower half of the modes. The modes have Bose–Einstein statistics, and the structure is frozen at every temperature. Anharmonicity, the long free paths of sound waves, any electrons' heat and a film's interfaces are left out.", "known_error": "It usually reads low, and it failed its check on films. For about 55 bulk oxide glasses at room temperature, it gave a median 0.8 of the measured value, and 0.65 to 1.1 for eight in ten. About a quarter of those were measured as diffusivities, which we multiplied by our own heat capacities. For 19 oxide and nitride films the median was 0.8 too, but that range was 0.5 to 1.6, and it predicted the changes between one laboratory's films no better than assuming none. In–Zn and In–Ga–Zn oxides read 0.45 to 0.75, and no oxide of Hf or Zr could be checked. Other temperatures are nearly unchecked, and the cold values can be much lower still, as Si₃N₄'s was at 100 K.", "cautions": ["Some of these results are doubtful; see the notes after them."], "at_300_k_w_per_m_k": 0.725, "along_x_y_and_z_at_300_k_w_per_m_k": [0.695, 0.751, 0.729], "by_temperature_w_per_m_k": {"100 K": 0.391, "150 K": 0.522, "200 K": 0.612, "250 K": 0.677, "300 K": 0.725, "400 K": 0.79, "500 K": 0.828, "600 K": 0.853}, "notes_on_the_results": {"cautions": ["In this cell, some interpolated modes away from Γ are imaginary, and are left out."]}}, "dielectric_response": {"method": "Perturbation theory in r²SCAN+rVV10 by our DFT code, on a shifted 2×2×2 mesh, with the ions' part from the harmonic modes at Γ. One soft mode can dominate that part in a cell.", "known_error": "These weren't themselves checked against measurements. In 356 oxide cells both constants were a median 2% above those of a method in VASP, whose static constant erred by about 25% against measured oxides. That one was 1.6 to 1.8 times too high for five of nine films with much La or Zr, and only 0.4 to 0.6 of the four highest measured constants, those of Nb₂O₅, SrTa₂O₆, LaLuO₃ and a bismuth borate.", "electronic_dielectric_constant": 3.93, "static_dielectric_constant": 20.3, "mean_born_charges_e": {"Nb": 6.12, "O": -2.4, "Si": 4.13, "Ta": 6.55}}, "run_times": ["r²SCAN+rVV10 relaxation, perturbation theory with a field and Allen–Feldman sums in our DFT code (102 atoms): 650 s on 16 vCPUs (AMD EPYC)."]}